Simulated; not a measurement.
{"formula": "Nb9VO25", "space_group": "I-4", "property": "Seebeck coefficient against doping and temperature", "of": {"carriers": "electrons"}, "method": {"name": "Boltzmann equation at a constant relaxation time, on r²SCAN's bands with spin–orbit coupling", "program": "The DFT code and BoltzTraP2 26.3.1", "known_error": "In our only tests with gaps over 1 eV in r²SCAN, on three oxides and TiCoSb, whose gaps reach 2.2 eV, it fell short of all 14 measured coefficients, typically by a third. Our checks add no k-points between the lines that a note describes, so a value can occasionally be off by several times what they show, above all where many bands cross near an edge, as in a supercell."}, "notes": ["Each mass is that of one parabolic band with as many electrons and the same conductivity or Seebeck coefficient.", "The values without an axis are for grains of all orientations side by side.", "While one sign of carrier conducts, the coefficient depends on how the relaxation time changes with energy, and not on its length. The second set of values has scattering in proportion to the density of states, which in doped crystals missed measurements by more, nearly always falling short, and sometimes had the wrong sign.", "The highest power factor is sought among the dopings of 10¹⁷ to 10²¹ per cm³ that give the coefficient the carriers' own sign, and leave the Fermi level within 0.5 eV of the gap.", "Doping only moves the Fermi level in the static crystal's bands, which is crude at 10²¹ per cm³. Phonon drag and polarons are left out, and whether the crystal can be so doped or so heated isn't calculated.", "The remaining notes are on the crystal's structure and ground state.", "In our tests on thirteen oxides of pentavalent V, the gap in r²SCAN was from 13% narrower than the measured one to 30% wider, and more often wider."], "values": {"net_doping_per_cm3": [1e+18, 1e+19, 1e+20, 1e+21], "seebeck_coefficient_microvolt_per_K": {"300 K": [-591, -392, -191, -23], "600 K": [-638, -439, -240, -63], "900 K": [-683, -485, -288, -113]}, "seebeck_coefficient_with_scattering_by_density_of_states_microvolt_per_K": {"300 K": [-598, -400, -199, 36], "600 K": [-629, -430, -228, -8], "900 K": [-656, -458, -258, -58]}, "seebeck_coefficient_by_axis_microvolt_per_K": {"a": {"300 K": [-560, -360, -155, -167], "600 K": [-652, -454, -264, -158], "900 K": [-726, -528, -334, -162]}, "c": {"300 K": [-596, -397, -196, -2], "600 K": [-636, -437, -237, -46], "900 K": [-677, -479, -281, -103]}}, "conductivity_over_relaxation_time_1e18_per_ohm_m_s": {"300 K": [0.017, 0.17, 1.7, 9.2], "600 K": [0.014, 0.14, 1.3, 8.0], "900 K": [0.01, 0.1, 0.97, 6.7]}, "conductivity_over_relaxation_time_by_axis_1e18_per_ohm_m_s": {"a": {"300 K": [0.0031, 0.031, 0.28, 1.7], "600 K": [0.0022, 0.022, 0.2, 1.9], "900 K": [0.0019, 0.019, 0.19, 1.7]}, "c": {"300 K": [0.045, 0.45, 4.4, 24], "600 K": [0.036, 0.36, 3.5, 20], "900 K": [0.027, 0.27, 2.6, 17]}}, "fermi_level_above_the_conduction_band_bottom_eV": {"300 K": [-0.13, -0.07, 0.0, 0.17], "600 K": [-0.29, -0.17, -0.05, 0.14], "900 K": [-0.49, -0.31, -0.12, 0.1]}, "conductivity_mass_in_electron_masses": {"300 K": [1.7, 1.7, 1.7, 3.1], "600 K": [2.1, 2.1, 2.2, 3.5], "900 K": [2.8, 2.8, 2.9, 4.2]}, "seebeck_mass_in_electron_masses": {"300 K": [2.1, 2.1, 1.9, 0.76], "600 K": [1.5, 1.5, 1.4, 1.1], "900 K": [1.4, 1.4, 1.4, 1.4]}, "highest_power_factor_over_relaxation_time_1e10_W_per_m_K2_s": {"300 K": 6.0, "600 K": 8.1, "900 K": 10}, "doping_at_that_power_factor_per_cm3": {"300 K": 1e+20, "600 K": 2e+20, "900 K": 4e+20}, "seebeck_coefficient_at_that_power_factor_microvolt_per_K": {"300 K": -184, "600 K": -190, "900 K": -183}, "gap_of_these_bands_eV": 2.54}, "structure": {"cell": {"a": 15.79, "c": 3.818}, "sites": [["Nb", "2a", 0, 0, 0], ["Nb", "8g", 0.106, 0.2183, 0.0002], ["Nb", "8g", 0.1161, 0.6752, 0.992], ["V", "2c", 0, 0.5, 0.25], ["O", "2b", 0, 0, 0.5], ["O", "8g", 0.012, 0.7204, 0.9924], ["O", "8g", 0.0515, 0.116, 0.0013], ["O", "8g", 0.055, 0.4271, 0.4894], ["O", "8g", 0.112, 0.2513, 0.4979], ["O", "8g", 0.1473, 0.6584, 0.5012], ["O", "8g", 0.1764, 0.783, 0.0076]], "relaxed_in": "r²SCAN", "starting_structure": "a calculated one from the Materials Project"}, "ground_state": {"method": "r²SCAN", "program": "dft", "energy_above_hull_meV_per_atom": 0, "magnetic_order": "none"}, "notes_on_the_results": {"notes": ["The bands have a gap of 2.54 eV, against a gap of 2.54 eV without spin–orbit coupling.", "Within 0.3 eV of their bottom, the conduction bands have minima at Γ (one valley), at Γ (one valley, 0.13 eV higher) and at a point near k = (0.99, 0, 0.24) (2 valleys, in one spin–orbit branch, 0.20 eV higher). Here k is in the reciprocal axes of the conventional cell. Valleys with a barrier of under 15 meV between them count as one. Where the coupling parts the spins, a valley that is named for a point may lie beside it. Where two bands cross, the interpolation can make the crossing look like a valley.", "The sums count the calculated bands' states within 1.2 eV of the band edges, with BoltzTraP2's limit on the Fermi function's argument (fd._FD_XMAX) set to 60. For the second set, our script finds the mean squared velocity at each energy in bins of 0.005 meV, on up to eight randomly shifted k-meshes.", "BoltzTraP2 interpolated the bands from 210 k-points that symmetry leaves distinct, and misses further points near the edges by about 2 meV. The crystal's lattice planes lie up to 11.2 Å apart, so each k-point near a band edge was put on a line of 16 across the zone, at right angles to those planes. As a check, the sums were repeated with lines of half as many, with other random shifts. That changes the given tables of Seebeck coefficients and conductivities by 2% or less, with a coefficient's size taken as at least 86 μV/K and at most 500."]}, "run_times": {"this_property": ["r²SCAN+SOC single point with band energies, 2 runs (35 atoms, 24 k-points): 43 s (bands at 17 k-points) and 86 s (bands at 54 k-points) on 16 vCPUs (AMD EPYC).", "r²SCAN+SOC single point with band energies, 2 runs (35 atoms, 24 k-points): 2.5 min (bands at 93 k-points) and 6.8 min (bands at 92 k-points) on 16 vCPUs (Intel Xeon).", "BoltzTraP2, band interpolation and Boltzmann transport, 2 runs (35 atoms, 56 bands): 34 s (90 irreducible k-points) and 43 s (210 irreducible k-points) on 4 vCPUs (AMD EPYC).", "BoltzTraP2, band interpolation and search for valleys (35 atoms, 56 bands, 31 irreducible k-points): 4 s on 4 vCPUs (Intel Xeon).", "Together these used 3.1 vCPU-hours."]}}